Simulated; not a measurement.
{"formula": "ScNbO4", "space_group": "C2/m", "property": "Seebeck coefficient against doping and temperature", "of": {"carriers": "holes"}, "method": {"name": "Boltzmann equation at a constant relaxation time, on r²SCAN's bands with spin–orbit coupling", "program": "The DFT code and BoltzTraP2 26.3.1", "known_error": "In our only tests with gaps over 1 eV in r²SCAN, on three oxides and TiCoSb, whose gaps reach 2.2 eV, it fell short of all 14 measured coefficients, typically by a third."}, "notes": ["BoltzTraP2 interpolated the bands from 202 k-points that symmetry leaves distinct, and misses further points near the edges by about 1 meV.", "Each mass is that of one parabolic band with as many holes and the same conductivity or Seebeck coefficient.", "The values without an axis are for grains of all orientations side by side. In so low a symmetry the axes are the conductivity's principal ones, which are found anew at each doping and temperature.", "While one sign of carrier conducts, the coefficient depends on how the relaxation time changes with energy, and not on its length. The second set of values has scattering in proportion to the density of states, which in doped crystals missed measurements by more, nearly always falling short, and sometimes had the wrong sign.", "Doping only moves the Fermi level in the static crystal's bands, which is crude at 10²¹ per cm³. Phonon drag and polarons are left out, and whether the crystal can be so doped or so heated isn't calculated.", "The remaining notes are on the crystal's structure and ground state.", "In a wide-gap oxide of Ti, V, Nb, Ta, Mo or W, the gap in r²SCAN is typically 0 to 15% below the measured edge of absorption, by our tests."], "caution": "Some of these results are doubtful; see the notes after them.", "structure": {"cell": {"a": 12.87, "b": 3.901, "c": 6.855, "beta": 107.11}, "sites": [["Sc", "4i", 0.1982, 0, 0.3022], ["Nb", "4i", 0.1015, 0, 0.7195], ["O", "4i", 0.0517, 0, 0.3658], ["O", "4i", 0.1358, 0, 0.9945], ["O", "4i", 0.25, 0, 0.6445], ["O", "4i", 0.3698, 0, 0.3013]], "relaxed_in": "r²SCAN", "starting_structure": "a calculated one from the Open Quantum Materials Database"}, "values": {"net_doping_per_cm3": [1e+18, 1e+19, 1e+20, 1e+21], "seebeck_coefficient_microvolt_per_K": {"300 K": [823, 625, 426, 227], "600 K": [864, 666, 468, 267], "900 K": [888, 690, 491, 292]}, "seebeck_coefficient_with_scattering_by_density_of_states_microvolt_per_K": {"300 K": [834, 636, 437, 237], "600 K": [870, 672, 473, 272], "900 K": [888, 690, 491, 290]}, "seebeck_coefficient_by_axis_microvolt_per_K": {"best conducting": {"300 K": [833, 634, 436, 235], "600 K": [869, 671, 472, 271], "900 K": [887, 689, 490, 290]}, "second": {"300 K": [800, 601, 403, 208], "600 K": [845, 646, 448, 248], "900 K": [876, 678, 480, 281]}, "third": {"300 K": [783, 585, 387, 190], "600 K": [862, 664, 466, 272], "900 K": [938, 740, 542, 348]}}, "conductivity_over_relaxation_time_1e18_per_ohm_m_s": {"300 K": [0.003, 0.03, 0.3, 3.1], "600 K": [0.0031, 0.031, 0.31, 3.2], "900 K": [0.003, 0.03, 0.3, 3.0]}, "conductivity_over_relaxation_time_by_axis_1e18_per_ohm_m_s": {"best conducting": {"300 K": [0.0067, 0.067, 0.67, 6.9], "600 K": [0.0073, 0.073, 0.73, 7.4], "900 K": [0.0072, 0.072, 0.72, 7.2]}, "second": {"300 K": [0.0019, 0.019, 0.19, 1.8], "600 K": [0.0017, 0.017, 0.17, 1.6], "900 K": [0.0015, 0.015, 0.15, 1.5]}, "third": {"300 K": [0.00052, 0.0051, 0.051, 0.47], "600 K": [0.00043, 0.0043, 0.043, 0.42], "900 K": [0.00047, 0.0047, 0.047, 0.47]}}, "fermi_level_below_the_valence_band_top_eV": {"300 K": [-0.19, -0.13, -0.07, -0.01], "600 K": [-0.42, -0.3, -0.18, -0.06], "900 K": [-0.66, -0.48, -0.3, -0.12]}, "conductivity_mass_in_electron_masses": {"300 K": [9.2, 9.2, 9.2, 9.2], "600 K": [9.0, 9.0, 9.0, 8.9], "900 K": [9.2, 9.2, 9.2, 9.3]}, "seebeck_mass_in_electron_masses": {"300 K": [13, 13, 13, 12], "600 K": [8.8, 8.8, 8.8, 8.4], "900 K": [7.1, 7.1, 7.1, 6.8]}, "highest_power_factor_over_relaxation_time_1e10_W_per_m_K2_s": {"300 K": 16, "600 K": 22, "900 K": 26}, "doping_at_that_power_factor_per_cm3": {"300 K": 1e+21, "600 K": 1e+21, "900 K": 1e+21}, "seebeck_coefficient_at_that_power_factor_microvolt_per_K": {"300 K": 227, "600 K": 267, "900 K": 292}, "gap_of_these_bands_eV": 3.75}, "ground_state": {"method": "r²SCAN", "program": "dft", "energy_above_hull_meV_per_atom": 21, "magnetic_order": "none"}, "notes_on_the_results": {"notes": ["The holes are so heavy that they may hop rather than move in bands, which the calculation assumes.", "The bands have a gap of 3.75 eV, against a gap of 3.75 eV without spin–orbit coupling.", "Within 0.3 eV of their top, the valence bands have maxima at the zone-boundary point k = (0.5, 0.5, 0) (one valley), at a point near k = (0.01, 0.43, 0) (2 valleys, 0.03 eV lower) and at a point near k = (1, 0.29, 0) (2 valleys, 0.27 eV lower). Here k is in the reciprocal axes of the conventional cell. Valleys with a barrier of under 15 meV between them count as one.", "The highest power factor is sought among the dopings of 10¹⁷ to 10²¹ per cm³ that give the coefficient the carriers' own sign, and leave the Fermi level within 0.5 eV of the gap. At 300, 600 and 900 K it is still rising at one of those limits.", "The remaining notes are on the crystal's structure and ground state.", "The crystal lies 21 meV per atom above another structure of this formula, one from the Materials Project in space group P2/c."]}, "run_times": {"this_property": ["r²SCAN+SOC single point with band energies, 2 runs (12 atoms, 72 k-points): 21 s (bands at 72 k-points) and 27 s (bands at 170 k-points) on 16 vCPUs (Intel Xeon).", "BoltzTraP2, band interpolation and Boltzmann transport (12 atoms, 13 bands, 202 irreducible k-points): 5 s on 4 vCPUs (AMD EPYC).", "BoltzTraP2, band interpolation and search for valleys (12 atoms, 13 bands, 202 irreducible k-points): 2 s on 4 vCPUs (AMD EPYC).", "Together these used 13 vCPU-minutes."]}}